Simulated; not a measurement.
{"formula": "K6MnF12", "space_group": "R-3", "property": "magnetic ground state among collinear orders", "method": {"name": "r²SCAN+U (U = 1.7 eV on Mn)", "program": "dft", "known_error": "On oxides and halides with a U in our tests, it told rightly whether a magnet has a net moment or is an antiferromagnet in 158 of 184, missed measured ordered moments by 0.3 μB on average, and gave an order to 10 of 11 that really have none. Its competing phases and elements may have used any of our builds. Put on one zero, their energies agreed within 0.13 meV per atom in nine of ten, but about one magnetic run in fifty ended in another state."}, "notes": ["The moments are spins alone, and a site's is that within a sphere whose radius is about 0.4 of its atom's shortest bond.", "A label such as F2 counts that element's sites, in the structure's order."], "caution": "Some of these results are doubtful; see the notes after them.", "structure": {"cell": {"a": 10.819, "c": 10.351}, "sites": [["K", "18f", 0.0692, 0.479, 0.322], ["Mn", "3a", 0, 0, 0], ["F", "18f", 0.042, 0.1549, 0.9007], ["F", "18f", 0.075, 0.255, 0.4018]], "relaxed_in": "r²SCAN+U (U = 1.7 eV on Mn)", "starting_structure": "a calculated one from the Alexandria database"}, "values": {"magnetic_order": "ferromagnetic", "kind_of_order_is_decided_in_this_method": true, "net_moment_μB_per_formula_unit": 5.0, "magnetisation_T": 0.17, "site_moments_μB": {"Mn": 2.52, "F2": 0.34}, "spin_polarisation_at_fermi_level_percent": -100, "whole_band_gap_of_the_insulating_spin_eV": 3.85, "list_of_orders": [{"order": "parallel spins", "energy_meV_per_magnetic_atom": 0}, {"order": "spins opposed in all of the Mn–Mn pairs at 7.14 Å", "energy_meV_per_magnetic_atom": 44}, {"order": "spins opposed in 1/6 of the Mn–Mn pairs at 7.14 Å", "energy_meV_per_magnetic_atom": 222}, {"order": "spins opposed in 2/3 of the Mn–Mn pairs at 7.14 Å", "energy_meV_per_magnetic_atom": 452}]}, "ground_state": {"method": "r²SCAN+U", "program": "dft", "energy_above_hull_meV_per_atom": 68}, "notes_on_the_results": {"notes": ["By their coarse meshes of k-points, the list's energies can be several meV off.", "The polarisation is averaged over about 0.1 eV, and is negative since it favours the minority spin.", "This is the lowest state found from 11 collinear starts. The list's distances and energies, per Mn, are from rougher runs with fewer k-points, on the structure relaxed from parallel spins. With the two compared states relaxed and with the full k-points, the best other state lies 37 meV per Mn higher. The list leaves out further states, from +455 up.", "The electrons with a U may settle in several states, and this is the lowest that a search found in this cell.", "The ground state's Fermi level lies less than 0.1 eV above a gap of about 1.1 eV, with 1 electron between them for every 19 atoms, and about 0.1 eV below a gap of about 2.2 eV, with 2 holes between them for every 19 atoms. It is a half-metal, with its gap in the majority spin.", "The crystal comes out as a metal with its U, which suits insulators: a U favours moments, and an order of charges or orbitals that would open a gap can be missed."]}}